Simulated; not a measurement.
{"formula": "K2NaMgBr5", "space_group": "Cmc2_1", "property": "band gap", "method": {"name": "HSE06, without phonons or spin–orbit coupling, but for the values that name the coupling", "program": "dft"}, "notes": ["HSE06's band edges were sought on its k-mesh, at points where the ground state's bands lie at or near their edges, and where its own levels pointed to a narrower gap. So a place that symmetry doesn't fix is usually taken from those bands, and is only rough.", "The change that spin–orbit coupling makes to the gap is from HSE06 made self-consistent with it.", "Coordinates of k are in the reciprocal axes of the conventional cell."], "structure": {"cell": {"a": 4.317, "b": 18.042, "c": 13.706}, "sites": [["K", "4a", 0, 0.1096, 0], ["K", "4a", 0, 0.1522, 0.3787], ["Na", "4a", 0, 0.2131, 0.6687], ["Mg", "4a", 0, 0.4739, 0.2456], ["Br", "4a", 0, 0.0471, 0.6473], ["Br", "4a", 0, 0.2822, 0.0298], ["Br", "4a", 0, 0.3316, 0.31], ["Br", "4a", 0, 0.3791, 0.6906], ["Br", "4a", 0, 0.4848, 0.9202]], "relaxed_in": "r²SCAN+rVV10", "starting_structure": "a calculated one from the Alexandria database"}, "values": {"band_gap_eV": 5.1, "gap_type": "indirect, but nearly direct", "valence_top_at": "near k = (0, 0.67, 0)", "conduction_bottom_at": "Γ", "least_direct_gap_eV": 5.12, "least_direct_gap_at": "Γ", "band_gap_with_spin_orbit_eV": 4.96, "gap_type_with_spin_orbit": "direct", "valence_top_with_spin_orbit_at": "Γ", "least_direct_gap_with_spin_orbit_eV": 4.96}, "ground_state": {"method": "r²SCAN+rVV10", "program": "dft", "energy_above_hull_meV_per_atom": 30, "band_gap_eV": 4.55, "magnetic_order": "none"}, "notes_on_the_results": {"notes": ["At their nearest, the two edges' k-points lie 0.23 Å⁻¹ apart."], "on_the_method": {"known_error": "In our tests on ten ionic halides to which it gave 4 to 6 eV, HSE06 was 1.1 to 2.6 eV narrower than the measured band gap."}}, "run_times": {"this_property": ["HSE06 single point with band energies (18 atoms, 10 k-points, bands at 5 k-points): 33 s on 16 vCPUs (Intel Xeon).", "r²SCAN+SOC single point with band energies (18 atoms, 20 k-points, with a search for the band edges over many further k-points): 37 s on 16 vCPUs (Intel Xeon).", "HSE06+SOC single point with band energies (18 atoms, 10 k-points, bands at 2 k-points): 1.8 min on 32 vCPUs (Intel Xeon).", "r²SCAN single point, 2 runs (18 atoms): 16 s (20 k-points) and 23 s (80 k-points) on 4 vCPUs.", "r²SCAN single point with band energies (18 atoms, 20 k-points, bands at 55 k-points): 18 s on 16 vCPUs (Intel Xeon).", "r²SCAN single point with band energies (18 atoms, 20 k-points, bands at 15 k-points): 36 s on 4 vCPUs (Intel Xeon).", "Together these used 87 vCPU-minutes."]}}